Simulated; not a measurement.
{"material": "amorphous SiO₂/largely crystalline HfO₂ with an oxide layer of Ra", "family": "dipole layers between amorphous silica and largely crystalline hafnia", "design": {"dopant": "Ra", "codopant": null, "share": 50}, "added_cations_1e14_per_cm2": {"Ra": 7.26}, "method": "Learned potentials made this structure. NEP89 quenched the two films, and PET-MAD relaxed them, and then, with every mass set to 25 u, melted the middle of the stack at 5000 K, held it at 3200 K for 4.5 ps, cooled it to 1400 K in 9 ps and then to 100 K, and relaxed it. r²SCAN at 500 eV (PAW, Γ point, dipole correction) then relaxed it for up to 12 steps, towards 0.12 eV/Å. Atoms tagged 0 stayed where the potentials put them, and those tagged 2 moved as one body. The undoped stacks' and crystalline oxides' values were calculated beforehand in the DFT code, with the same PAW files. A threshold shift is the vacuum step of a blank, which is the same stack with a layer of HfO₂, less this stack's.", "check_against_measurements": "This method missed its check: for six elements, differences between mean shifts were 0.32 V off, where 0.25 was allowed and predicting no change gives 0.44. That supports a large change's direction, and not its size. The other quantities are unchecked. No measured shift was compared for Ra.", "limits": "There is no silicon channel, gate metal or fixed charge, and the layer was put at the interface by hand. The potentials have no explicit long-range electrostatics. PET-MAD's energies favour large dipoles more than r²SCAN's do, so it probably exaggerates differences between layers. The slab's free faces can set its gap. The melt's height is fixed by an assumed volume for each oxide, which the added thickness mostly repeats.", "note": "This is one small glass. Its step scatters from glass to glass by 0.6 to 1.2 V, depending on the layer, so only the mean of many is a prediction. A state's shares are as the DFT code divides it among the atoms, and another division would give other shares.", "zero_of_the_shifts": "The blank only adds HfO₂ to HfO₂, which should shift nothing, yet its vacuum step lies 0.26 ± 0.05 V from that of the stack with no layer, for an unknown cause. So the zero of these shifts is unsure by about that much, and those from the blank were mostly more negative than the measured ones.", "threshold_shift_of_all_cells_V": {"mean": -1.057, "standard_error": 0.083, "cells": 127, "mean_from_the_stack_with_no_layer": -0.793}, "r2SCAN": {"vacuum_step_hafnia_less_silica_eV": -0.086, "slab_gap_eV": 3.388, "highest_filled_state_shares": {"O": 0.92, "Si": 0.0, "Hf": 0.03, "Ra": 0.05}, "lowest_empty_state_shares": {"O": 0.56, "Si": 0.39, "Hf": 0.0, "Ra": 0.04}, "threshold_shift_V": -1.913, "largest_force_left_eV_per_angstrom": 0.222, "dopants": {"Ra": {"effective_coordination_number": 5.36, "oxygen_bond_angstrom": 2.759, "share_of_its_oxygens_on_Si": 0.32, "share_of_its_oxygens_on_Hf": 0.68}}, "Si_O_Si_bridges": 45, "oxygens_on_one_Si": 6, "O_O_bonds": 0}, "HSE06_on_that_structure": {"vacuum_step_hafnia_less_silica_eV": -0.201, "slab_gap_eV": 4.391}, "structure_from_the_learned_potentials": {"cell_angstrom": [10.5, 10.5, 30.0], "elements": "O O O O Si O O Si O O O Si O O Si O O Si O O O O O O O O O O Si O Si O Si O O Si O Si O O O O Si O Si O O Si O O Si Si Si O O Si O O O O O Si Si O Si Si O Si Si Si O O O O O O O O O O O Hf Hf O Hf Hf O O O O O O O O O O O O O Hf O Hf O Hf O O O Hf O O O O Hf O O O O O Hf O Hf O Hf Hf Hf Hf Hf Hf Hf Hf O O O Hf Hf O O Hf O O O Hf O Hf Ra O Ra O Ra O Ra Ra Ra O Ra O O O Ra O", "tags": "1011110101001111001100110100100110001000100101010101011100000001010010011121111122212121112221212222221212111222111122121121111121221222222211121111111111111111", "positions_angstrom": [[0.853, 1.814, 10.048], [8.316, 8.392, 5.512], [4.566, 1.762, 12.641], [2.376, 0.381, 12.909], [3.71, 0.893, 13.798], [5.786, 3.625, 11.145], [6.318, 6.711, 5.333], [5.797, 2.078, 11.638], [1.421, 1.264, 5.587], [7.164, 9.3, 9.733], [6.534, 1.057, 6.012], [5.37, 5.598, 6.025], [4.462, 9.403, 10.241], [4.402, 5.312, 9.762], [9.185, 9.827, 11.646], [0.25, 9.674, 11.904], [9.181, 1.003, 5.653], [1.27, 0.757, 8.884], [8.887, 2.267, 14.632], [9.09, 0.549, 10.491], [0.269, 9.429, 5.788], [5.67, 9.144, 5.82], [8.604, 5.988, 12.797], [3.113, 7.476, 9.099], [2.613, 5.385, 7.628], [6.696, 6.193, 10.979], [7.86, 4.992, 8.189], [8.038, 2.604, 7.37], [5.332, 5.231, 11.098], [3.978, 0.631, 5.788], [2.709, 4.539, 6.244], [9.205, 6.147, 10.158], [2.956, 8.793, 10.052], [3.137, 3.019, 6.541], [5.168, 0.045, 8.085], [8.206, 8.943, 8.412], [1.739, 9.815, 9.584], [0.126, 0.5, 6.171], [1.202, 4.577, 5.652], [2.591, 0.856, 7.957], [9.734, 2.31, 12.17], [9.595, 8.329, 7.834], [6.825, 8.054, 6.095], [4.636, 5.556, 12.503], [2.78, 1.459, 6.456], [5.947, 1.038, 10.427], [8.992, 4.563, 5.85], [8.23, 6.642, 11.388], [10.44, 6.802, 5.859], [7.136, 2.041, 12.597], [10.389, 5.257, 6.332], [1.648, 9.42, 12.669], [3.793, 6.082, 8.469], [8.605, 10.498, 13.039], [9.329, 3.464, 9.847], [8.587, 1.64, 13.218], [3.939, 5.173, 5.356], [8.042, 10.459, 7.847], [7.034, 8.044, 7.724], [0.086, 0.824, 7.783], [4.993, 6.322, 7.426], [9.786, 8.22, 6.218], [7.77, 4.099, 6.84], [8.586, 8.302, 11.524], [9.235, 4.966, 9.059], [5.736, 10.156, 9.568], [6.305, 4.276, 6.181], [5.329, 0.082, 6.462], [9.811, 2.069, 10.536], [7.97, 1.132, 6.735], [10.423, 5.112, 7.967], [2.538, 8.479, 11.628], [0.015, 1.43, 18.758], [10.252, 5.756, 18.736], [5.997, 7.079, 24.612], [10.081, 7.045, 20.995], [7.284, 10.256, 20.269], [0.156, 7.594, 16.501], [4.874, 0.04, 21.063], [2.106, 0.005, 21.017], [8.76, 1.828, 22.85], [2.04, 8.825, 24.239], [4.626, 0.076, 23.14], [5.566, 4.607, 16.293], [9.874, 3.578, 23.139], [6.082, 5.452, 20.424], [6.038, 5.322, 22.656], [1.236, 4.563, 16.027], [7.291, 7.924, 18.216], [2.942, 7.07, 17.114], [8.439, 7.074, 24.665], [3.187, 0.076, 24.663], [3.511, 5.326, 22.851], [5.374, 3.567, 20.781], [0.746, 7.078, 24.611], [0.163, 3.614, 20.845], [5.997, 3.575, 24.614], [0.789, 8.824, 22.654], [3.188, 3.575, 24.667], [2.039, 5.325, 24.239], [8.438, 0.075, 24.663], [7.292, 8.824, 24.24], [2.186, 9.149, 18.848], [2.04, 1.823, 24.239], [2.093, 7.228, 20.617], [0.788, 5.326, 22.653], [10.073, 0.141, 20.997], [0.878, 8.898, 20.542], [4.775, 7.037, 20.978], [3.51, 1.827, 22.85], [8.762, 8.825, 22.85], [8.759, 5.327, 22.849], [1.168, 6.111, 17.204], [9.856, 8.847, 19.127], [5.02, 5.907, 18.73], [8.159, 5.6, 16.145], [8.438, 3.577, 24.666], [6.038, 1.818, 22.657], [3.468, 7.221, 19.088], [0.787, 1.817, 22.655], [6.497, 6.178, 17.105], [5.084, 1.268, 18.766], [7.29, 1.824, 24.241], [6.101, 8.708, 20.559], [3.498, 0.101, 19.567], [0.886, 5.493, 20.481], [0.936, 1.725, 20.52], [8.728, 7.076, 19.295], [4.625, 3.577, 23.143], [6.182, 1.693, 20.4], [3.188, 7.075, 24.664], [6.038, 8.823, 22.656], [2.551, 1.875, 19.344], [9.876, 0.076, 23.138], [7.29, 5.325, 24.241], [3.51, 8.826, 22.85], [0.747, 3.578, 24.609], [4.626, 7.078, 23.14], [5.998, 0.077, 24.612], [0.746, 0.076, 24.611], [2.254, 5.322, 18.97], [8.907, 0.257, 19.12], [7.537, 5.294, 18.994], [9.876, 7.076, 23.138], [6.157, 10.049, 16.676], [4.472, 10.148, 14.452], [8.86, 7.692, 14.747], [6.107, 7.525, 15.671], [3.649, 3.408, 17.444], [3.144, 1.987, 14.862], [1.281, 3.469, 13.712], [0.88, 10.02, 16.561], [9.021, 3.402, 17.461], [7.37, 7.135, 20.808], [6.722, 4.391, 14.069], [8.642, 0.116, 17.188], [4.742, 8.89, 19.02], [7.837, 2.081, 19.433], [3.84, 7.415, 14.324], [1.438, 8.697, 14.07]]}, "structure_after_r2SCAN": {"cell_angstrom": [10.5, 10.5, 30.0], "elements": "O O O O Si O O Si O O O Si O O Si O O Si O O O O O O O O O O Si O Si O Si O O Si O Si O O O O Si O Si O O Si O O Si Si Si O O Si O O O O O Si Si O Si Si O Si Si Si O O O O O O O O O O O Hf Hf O Hf Hf O O O O O O O O O O O O O Hf O Hf O Hf O O O Hf O O O O Hf O O O O O Hf O Hf O Hf Hf Hf Hf Hf Hf Hf Hf O O O Hf Hf O O Hf O O O Hf O Hf Ra O Ra O Ra O Ra Ra Ra O Ra O O O Ra O", "tags": "1011110101001111001100110100100110001000100101010101011100000001010010011121111122212121112221212222221212111222111122121121111121221222222211121111111111111111", "positions_angstrom": [[0.952, 1.898, 9.995], [8.316, 8.392, 5.512], [4.714, 1.966, 12.527], [2.755, 0.262, 12.683], [3.972, 0.91, 13.633], [5.96, 3.712, 10.939], [6.318, 6.711, 5.333], [5.946, 2.189, 11.503], [1.421, 1.264, 5.587], [7.155, 9.312, 9.712], [6.534, 1.057, 6.012], [5.37, 5.598, 6.025], [4.458, 9.418, 10.202], [4.408, 5.373, 9.774], [9.383, 9.885, 11.63], [0.415, 9.708, 12.047], [9.181, 1.003, 5.653], [1.27, 0.757, 8.884], [8.657, 2.237, 14.622], [9.284, 0.587, 10.468], [0.269, 9.429, 5.788], [5.67, 9.144, 5.82], [8.763, 6.184, 12.699], [3.124, 7.51, 8.981], [2.613, 5.385, 7.628], [6.739, 6.315, 10.987], [7.86, 4.992, 8.189], [8.038, 2.604, 7.37], [5.426, 5.271, 11.059], [3.978, 0.631, 5.788], [2.709, 4.539, 6.244], [9.215, 6.208, 10.064], [2.965, 8.784, 9.987], [3.137, 3.019, 6.541], [5.168, 0.045, 8.085], [8.206, 8.943, 8.412], [1.722, 9.809, 9.559], [0.126, 0.5, 6.171], [1.202, 4.577, 5.652], [2.591, 0.856, 7.957], [9.926, 2.345, 12.226], [9.595, 8.329, 7.834], [6.825, 8.054, 6.095], [4.671, 5.442, 12.451], [2.78, 1.459, 6.456], [5.965, 1.091, 10.329], [8.992, 4.563, 5.85], [8.313, 6.774, 11.313], [10.44, 6.802, 5.859], [7.332, 2.119, 12.339], [10.389, 5.257, 6.332], [1.905, 9.363, 12.624], [3.793, 6.082, 8.469], [8.699, 10.539, 12.977], [9.384, 3.502, 9.879], [8.677, 1.68, 13.157], [3.939, 5.173, 5.356], [8.042, 10.459, 7.847], [7.034, 8.044, 7.724], [0.086, 0.824, 7.783], [4.993, 6.322, 7.426], [9.786, 8.22, 6.218], [7.77, 4.099, 6.84], [8.752, 8.408, 11.34], [9.235, 4.966, 9.059], [5.744, 10.175, 9.566], [6.305, 4.276, 6.181], [5.329, 0.082, 6.462], [9.938, 2.132, 10.595], [7.97, 1.132, 6.735], [10.423, 5.112, 7.967], [2.561, 8.339, 11.503], [0.704, 1.618, 18.479], [10.924, 5.798, 18.538], [6.799, 7.262, 24.323], [10.825, 7.204, 20.718], [8.028, 10.503, 20.091], [0.533, 7.638, 16.537], [5.615, 0.23, 20.766], [2.842, 0.216, 20.76], [9.562, 2.011, 22.561], [2.842, 9.008, 23.95], [5.428, 0.259, 22.85], [5.773, 5.376, 15.835], [10.676, 3.761, 22.85], [6.81, 5.646, 20.147], [6.84, 5.505, 22.367], [1.892, 4.837, 15.68], [7.868, 8.215, 18.265], [3.476, 7.364, 16.89], [9.241, 7.257, 24.376], [3.989, 0.258, 24.374], [4.313, 5.509, 22.562], [6.119, 3.759, 20.526], [1.548, 7.26, 24.322], [0.881, 3.78, 20.626], [6.799, 3.758, 24.325], [1.591, 9.007, 22.365], [3.99, 3.758, 24.378], [2.841, 5.508, 23.95], [9.24, 0.258, 24.374], [8.094, 9.007, 23.951], [2.873, 9.371, 18.623], [2.842, 2.006, 23.95], [2.808, 7.406, 20.338], [1.59, 5.509, 22.364], [10.818, 0.334, 20.722], [1.606, 9.098, 20.263], [5.538, 7.255, 20.684], [4.312, 2.01, 22.561], [9.564, 9.008, 22.561], [9.561, 5.51, 22.56], [1.791, 6.266, 16.989], [10.549, 9.025, 18.922], [5.663, 6.056, 18.483], [8.558, 5.716, 15.893], [9.24, 3.76, 24.377], [6.84, 2.0, 22.368], [4.146, 7.431, 18.823], [1.589, 2.0, 22.366], [7.043, 6.497, 16.862], [5.786, 1.49, 18.474], [8.092, 2.007, 23.952], [6.907, 8.865, 20.139], [4.224, 0.312, 19.31], [1.612, 5.644, 20.21], [1.653, 1.913, 20.217], [9.462, 7.227, 19.057], [5.427, 3.76, 22.854], [6.917, 1.871, 20.104], [3.99, 7.258, 24.375], [6.84, 9.006, 22.367], [3.268, 2.092, 19.076], [10.678, 0.259, 22.848], [8.092, 5.508, 23.952], [4.312, 9.008, 22.56], [1.549, 3.76, 24.32], [5.428, 7.26, 22.851], [6.8, 0.26, 24.323], [1.548, 0.259, 24.322], [2.956, 5.486, 18.704], [9.603, 0.439, 18.848], [8.202, 5.516, 18.683], [10.678, 7.259, 22.848], [6.838, 10.47, 16.351], [4.942, 10.308, 14.23], [9.447, 7.923, 14.603], [6.847, 7.993, 15.588], [4.352, 3.678, 17.281], [3.3, 1.906, 14.716], [2.375, 3.892, 13.321], [1.521, 10.111, 16.406], [9.699, 3.605, 17.131], [8.149, 7.262, 20.613], [7.155, 4.542, 13.922], [9.363, 0.193, 16.935], [5.405, 9.09, 18.714], [8.516, 2.262, 19.063], [4.52, 7.591, 14.329], [1.829, 8.652, 14.034]]}, "run_times": ["melt and quench of 2 cells with the learned potential PET-MAD, 64 runs (160 atoms): 1,939 to 7,159 s each on 4 vCPUs (AMD EPYC, Intel Xeon).", "r²SCAN relaxation, 127 runs (160 atoms): 325 to 2,593 s each on 16 vCPUs (AMD EPYC, Intel Xeon).", "HSE06 single point, 4 runs (160 atoms): 514 to 801 s each on 16 vCPUs (AMD EPYC, Intel Xeon)."]}